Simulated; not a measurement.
{"formula": "KB3H8", "space_group": "P2_1/m", "property": "lattice thermal conductivity", "of": {"temperature_K": 600}, "method": {"name": "the phonons' Boltzmann equation with three-phonon, four-phonon and isotope scattering, and wave-like tunnelling between branches, on forces from r²SCAN", "program": "The DFT code, phono3py 4.13 and FourPhonon 1.3, with our own scripts for the force constants", "known_error": "In our tests near 300 K, some in PBEsol, crystals that were too anharmonic for this method or had imaginary modes came out at 0.3 to 4 times the measured value."}, "notes": ["An element's sites are numbered in the order in which the structure lists them.", "Wavevectors q are in the reciprocal axes of the conventional cell.", "The remaining notes are on the crystal's structure and ground state.", "The gap in r²SCAN is typically 20 to 30% too narrow, by our tests."], "caution": "Some of these results are doubtful; see the notes after them.", "values": {"conductivity_W_per_m_K": null}, "structure": {"cell": {"a": 5.204, "b": 8.036, "c": 5.648, "beta": 93.39}, "sites": [["K", "2e", 0.2301, 0.25, 0.3969], ["B", "2e", 0.6265, 0.25, 0.948], ["B", "4f", 0.2097, 0.6383, 0.2683], ["H", "2e", 0.3948, 0.25, 0.9264], ["H", "2e", 0.7154, 0.25, 0.1496], ["H", "4f", -0.0051, 0.5845, 0.2305], ["H", "4f", 0.329, 0.5741, 0.1034], ["H", "4f", 0.3224, 0.5874, 0.4464]], "relaxed_in": "r²SCAN", "starting_structure": "a measured one from the Crystallography Open Database"}, "ground_state": {"method": "r²SCAN", "program": "dft", "energy_above_hull_meV_per_atom": 55, "magnetic_order": "none"}, "notes_on_the_results": {"notes": ["The conductivity isn't settled, since at 600 K the calculated widths of its phonons are on average 69.5% of their frequencies, counting none as over 100%, and we trust this perturbation theory only up to 8%. Without four-phonon scattering, whose calculated rates are unsure once they are so high, the mean width would be 14.2%. The fitted force constants give no imaginary phonon.", "The solution itself came to 3.94 W/(m K), as a mean over directions. That and the figures below may be far off, and count as no values. In our tests, crystals that were too anharmonic mostly came out at 0.4 to 0.9 times their measured conductivities, but CuI at 4 times. The force constants were fitted to the forces in 70 randomly displaced supercells, with Born charges found by perturbation theory with r²SCAN.", "By direction, the solution came to 4.91 W/(m K) along a, 2.18 along b and 4.61 along c, and its principal values are 2.18, 3.79 and 5.84. The lowest lies along b. These values by direction aren't settled, since the mesh of phonons is too coarse for them.", "The heat capacity is 2.64 MJ/(m³ K). In displacements as large as classical thermal motion's, the cubic forces are 27% of the harmonic ones. The strongest bonds set that figure, which says little of a loosely held atom. Over all the modes, most of which carry little heat, the phonons' widths are on average 69.5% of their frequencies, and would be 14.2% without four-phonon scattering. Four-phonon collisions make 63% of the scattering of those that carry the heat.", "Half of the heat is carried by phonons below 43 cm⁻¹, and nine tenths below 83, in a spectrum that reaches 2560 and whose widest gap runs from 1409 to 2220. Half is carried by free paths of over 0.97 nm, in modes that hold 0.31% of the heat capacity. Half is carried by phonons that are faster than 2.7 km/s, and half by those that live longer than 0.35 ps. These medians follow whichever modes still carry the heat, so more scattering can raise them.", "By frequency, 44% of the heat is carried below 40 cm⁻¹, and from there, in steps of 20 cm⁻¹, the shares are 32, 12, 7 and 3%, with 3% above 120. By branch, counted from the lowest at each wavevector, the first 6 carry 14, 29, 35, 9, 6 and 1%, and the other 66 together 6%.", "These are the 8 modes with the largest shares of the heat on this mesh of 245 wavevectors, each with its number of equivalent wavevectors, its frequency, speed and lifetime, and their joint share: branch 3 at q = (1/7, 0, 0), ×2, 36 cm⁻¹, 3.7 km/s, 1.0 ps, 8.9%; branch 3 at q = (0, 1/5, 0), ×2, 43 cm⁻¹, 4.7 km/s, 0.71 ps, 8.9%; branch 3 at q = (1/7, 1/5, 0), ×4, 52 cm⁻¹, 4.0 km/s, 0.41 ps, 6.8%; branch 2 at q = (1/7, 0, −1/7), ×2, 29 cm⁻¹, 2.3 km/s, 1.5 ps, 4.1%; branch 2 at q = (1/7, 0, 0), ×2, 23 cm⁻¹, 3.0 km/s, 0.73 ps, 4.1%; branch 2 at q = (1/7, 1/5, 0), ×4, 34 cm⁻¹, 2.7 km/s, 0.54 ps, 4.0%; branch 4 at q = (1/7, 1/5, −1/7), ×4, 67 cm⁻¹, 3.9 km/s, 0.24 ps, 3.3%; branch 2 at q = (0, 1/5, 0), ×2, 21 cm⁻¹, 2.5 km/s, 0.95 ps, 3.3%. The modes nearest Γ also stand for the longer waves that the mesh misses, so their shares, and those of the lowest frequencies, depend on the mesh. The four-phonon rates are sampled at random, so the lifetime and share of a mode that is scattered mostly that way can be far off.", "It would be 5% higher without four-phonon scattering, the same with one isotope of each element, and the same by relaxation times, which treat every collision as resisting the flow. Tunnelling between modes gives 99% of it, or 3.9 W/(m K), which is left out of the shares of the heat above. In grains of 100 nm, whose walls scatter every phonon, it is 3.94 W/(m K), or 100% as much. That includes 3.9 W/(m K) of tunnelling, which was calculated again with the walls' scattering added to the modes' widths. Of the heat in those grains, tunnelling aside, half is carried below 43 cm⁻¹ and nine tenths below 83, and the lowest three branches carry 77%. Tunnelling isn't calculated again for the mean values without four-phonon scattering and with one isotope of each element, but is held at 3.9 W/(m K).", "By the fitted force constants, the lowest optical mode at Γ is 52 cm⁻¹, with 83% of its kinetic energy on K and 13% on B; and the lowest mode of the waves that double the cell, at q = (0, 1/2, 0), is 37 cm⁻¹, with 69% of its kinetic energy on K and 24% on B (13% on B2 and 11% on B1). Under 40 cm⁻¹ the fit can be off by tens of cm⁻¹, and can hide a weak instability. A mode can be low because its atoms are heavy, so these shares needn't show which atom is held most loosely.", "At 600 K its phonons are strongly damped. Heat then also shifts their frequencies, which is left out, and can change the value by a third or more. The widths and the four-phonon share may be too high, and the conductivity too low, since the crystal has stiff bonds, with phonons up to 2560 cm⁻¹, and where such bonds swing, as in a molecular ion, this method can overstate four-phonon scattering. Hydrogen's zero-point motion is large, and its effect on the force constants is left out. In our test, r²SCAN gave LiH 1.5 times its measured conductivity, and NaH 3 times a pressed pellet's.", "A separate calculation of its harmonic spectrum, by frozen waves, found no imaginary mode at its own wavevectors."]}, "run_times": {"this_property": ["Drawing of randomly displaced supercells: 4 s on 4 vCPUs (AMD EPYC).", "r²SCAN single point, 74 runs: from 4 s (72 atoms, 2×2×2 k-mesh) to 18 s (120 atoms, 18 k-points) on 16 vCPUs, summing to 11 min.", "r²SCAN DFPT permittivity and Born charges with their ground state (24 atoms, 36 k-points, further k-points of its own for the field's response): 13 s on 16 vCPUs (AMD EPYC).", "phono3py and FourPhonon, phonon Boltzmann transport with three-phonon scattering and randomly sampled four-phonon processes, after a fit of force constants to given forces (24 atoms, 245 three-phonon q-points): 5.2 min on 16 vCPUs (AMD EPYC).", "Together these used 4.4 vCPU-hours."]}}